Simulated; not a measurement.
{"formula": "Rb6NiSi2O8", "space_group": "P-1", "property": "relaxed structure and formation energy", "method": {"name": "r²SCAN+U (U = 2.4 eV on Ni)", "program": "dft", "known_error": "On oxides and halides with a U in our tests, it missed measured formation enthalpies by 0.03 eV per atom and volumes by 1% on average. Its competing phases and elements may have used any of our builds. Put on one zero, their energies agreed within 0.13 meV per atom in nine of ten, but about one magnetic run in fifty ended in another state."}, "notes": ["The hull is built from a list of measured and predicted phases of these elements, in the same method. Most of those were relaxed by a learned potential and then loosely by DFT, which in a few left the potential's cell as it was.", "The energies of the metals with a U, and of O₂, F₂ and Cl₂, each have a shift that is fitted to measured formation enthalpies.", "A label such as Rb1 counts that element's sites, in the structure's order.", "The formation energy is relative to bcc Rb, Ni's fitted energy, diamond Si and O₂'s fitted energy.", "Our list of phases has no other structure of this formula, so none was compared.", "In a compound of low-spin Fe, Co or Ni without moments, the gap in r²SCAN+U can be too wide as well as too narrow."], "structure": {"cell": {"a": 6.456, "b": 6.888, "c": 7.704, "alpha": 85.24, "beta": 87.42, "gamma": 69.64}, "sites": [["Rb", "2i", 0.2008, 0.1983, 0.5222], ["Rb", "2i", 0.2739, 0.302, 0.0441], ["Rb", "2i", 0.3434, 0.667, 0.3349], ["Ni", "1a", 0, 0, 0], ["Si", "2i", 0.216, 0.7511, 0.7732], ["O", "2i", 0.0114, 0.0371, 0.2407], ["O", "2i", 0.1709, 0.5505, 0.71], ["O", "2i", 0.237, 0.7428, 0.9891], ["O", "2i", 0.4273, 0.7853, 0.6715]], "relaxed_in": "r²SCAN+U (U = 2.4 eV on Ni)", "before_relaxation": {"source": "a guess, made by putting other elements into another crystal's structure, and relaxing or resizing it with learned potentials", "space_group": "P-1", "cell": {"a": 6.586, "b": 6.787, "c": 7.694, "alpha": 86.56, "beta": 88.95, "gamma": 69.66}, "sites": [["Rb", "2i", 0.1987, 0.2004, 0.5176], ["Rb", "2i", 0.2755, 0.3011, 0.0388], ["Rb", "2i", 0.345, 0.673, 0.3364], ["Ni", "1a", 0, 0, 0], ["Si", "2i", 0.2234, 0.7523, 0.7728], ["O", "2i", 0.0006, 0.0336, 0.2437], ["O", "2i", 0.1804, 0.5479, 0.7053], ["O", "2i", 0.2424, 0.745, 0.9895], ["O", "2i", 0.4306, 0.7886, 0.6772]]}}, "values": {"formation_energy_eV_per_atom": -2.23, "energy_above_hull_meV_per_atom": 23, "band_gap_eV": 2.85, "gap_is_direct": true, "least_direct_gap_eV": 2.85, "density_g_per_cm3": 3.92, "volume_Å3_per_atom": 18.82, "magnetic_order": "none", "dimensions_of_bonding": 3, "is_polar": false, "nearest_neighbours_Å": {"Si–O": 1.62, "Ni–O": 1.9, "Rb–O": 2.74}, "neighbours": {"Rb1 and Rb3": "6 O at 2.74 to 3.19 Å", "Rb2": "7 O at 2.87 to 3.44 Å and 1 Ni at 3.21 Å [1 more O at 4.00 Å]", "Ni": "4 O at 1.90 Å [NiO₄ square, angles 81 to 99°]", "Si": "4 O (2 at 1.62 and 2 at 1.67 Å) [SiO₄ tetrahedron, angles 96 to 113°]", "O1": "1 Si at 1.67 Å, 1 Ni at 1.90 Å (Si–O–Ni 91°) and 4 Rb at 2.77 to 3.16 Å", "O2": "1 Si at 1.62 Å and 6 Rb at 2.87 to 3.27 Å", "O3": "1 Si at 1.67 Å, 1 Ni at 1.90 Å (Si–O–Ni 91°) and 4 Rb (3 at 2.74 to 3.06 and 1 at 3.44 Å)", "O4": "1 Si at 1.62 Å and 5 Rb at 2.80 to 2.95 Å"}, "shortest_distances_of_other_pairs_Å": {"Ni–Si": 2.56, "Rb–Si": 3.4, "Rb–Rb": 3.46}, "lowest_mixture_of_other_formulas": [{"formula": "Rb6Si2O7", "space_group": "P2_1/c", "share_of_atoms": 0.882, "formation_energy_eV_per_atom": -2.388, "structure_is_from": "the Materials Project"}, {"formula": "NiO", "space_group": "Fm-3m", "share_of_atoms": 0.118, "formation_energy_eV_per_atom": -1.234, "structure_is_from": "the Materials Project"}], "energy_above_that_mixture_meV_per_atom": 23}, "notes_on_the_results": {"notes": ["DFT reaches this structure both by itself and after a learned potential has taken the relaxation's first steps. No distortion of lower symmetry was looked for, except any that an order of spins or orbitals brings, so the crystal may be unstable against one.", "Through its 4 O, Ni shares edges with 2 Si. Through its 4 O, Si shares an edge with 1 Ni. That count leaves out Rb.", "The relaxed crystal is itself among the listed phases, one built by analogy with a form of Cs₆NiSi₂O₈.", "This is the lowest state found from five collinear starts. With the two compared states relaxed and with the full k-points, this state lies 142 meV per Ni below parallel spins.", "Occupations of the d shells' natural orbitals, out of 1 for each spin, with U = 2.4 eV on Ni: Ni, 1.00 × 3, 0.93, 0.36 in both spins.", "A run that starts from free atoms' orbitals, with high parallel spins, ends instead in another insulating state with moments of 1.6 μB. That lies 8 meV per atom above the lowest state that a search of the orbitals finds, with both on a starting guess that a learned potential had relaxed and DFT hadn't.", "The band gap is direct, at Γ. The valence bands are as high at the zone-boundary point k = (0, 0, 0.5), to within 0.01 eV. Here k is in the reciprocal axes of the conventional cell."]}, "run_times": {"relaxation_and_ground_state": ["The learned potential PET-OMat, first guess at the structure, which DFT may not use (17 atoms): 10 s on 4 vCPUs (AMD EPYC).", "r²SCAN+U single point, 19 runs: from 11 s (17 atoms, 36 k-points, spin-polarised) to 99 s (34 atoms, 72 k-points, spin-polarised) on 16 vCPUs, summing to 7.8 min.", "r²SCAN+U single point (17 atoms, 36 k-points, light settings): 12 s on 4 vCPUs (Intel Xeon).", "r²SCAN+U search for the lowest filling of the orbitals, 2 runs (17 atoms, 8 k-points, spin-polarised, light settings): 4.5 to 4.8 min each on 4 vCPUs (Intel Xeon).", "r²SCAN+U relaxation, 4 runs: from 10 s (17 atoms, 3×3×3 k-mesh, 4 steps) to 59 s (34 atoms, 16 k-points, spin-polarised, 7 steps) on 16 vCPUs (Intel Xeon), summing to 1.9 min.", "r²SCAN+U single point with band energies, 2 runs (17 atoms, 140 k-points): 12 s (bands at 45 k-points) and 14 s (bands at 124 k-points) on 16 vCPUs (AMD EPYC).", "Together these used 3.3 vCPU-hours."]}}